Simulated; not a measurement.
{"formula": "Sr2Zn4GaAl3", "space_group": "P-4m2", "property": "optical response and colour of a metal", "method": {"name": "r²SCAN", "program": "dft", "known_error": "In our tests on 21 metals, its reflectance near 633 nm missed the measured one by 4 percentage points in the median, but by 19 to 28 in copper, TiN and AuAl₂, and in an earlier test by 38 in VN."}, "notes": ["The spectrum is that of independent particles, without local fields or spin–orbit coupling. The free electrons' damping isn't calculated, but taken as 0.1 eV. The transitions between bands are smeared by 0.1 eV, and their lifetimes, which would smooth peaks and dips, are left out.", "A reflectance is a flat surface's at normal incidence, and the colour is that of its mirror reflection in daylight. They and ε are means over polarisations. The film is free-standing and has that mean ε, and the sunlight is AM1.5G. The sphere is far smaller than the wavelength, and a value for a range is a mean over photon energy. The dip is the lowest clear local minimum from 390 to 750 nm, and its place is only rough.", "The lowest plasmon is taken as the first energy at which ε₁ rises through zero with an ε₂ under 2, or under 5 if that zero is sharp. The strongest peak of energy loss can lie far higher. Over 8 eV ε₁ often grazes zero, so the plasmon can be many eV wide, and another zero could have counted. Its energy hasn't been tested against measurement."], "values": {"unscreened_plasma_energy_of_free_electrons_eV": 5.92, "least_unscreened_plasma_energy_over_polarisations_eV": 5.61, "polarisation_of_plasmon_and_onset": "none, as they are those of the mean ε", "lowest_plasmon_eV": 12.21, "interband_onset_eV": null, "reflectance_percent": {"450 nm": 52, "550 nm": 56, "633 nm": 53, "650 nm": 52}, "permittivity_at_633_nm": {"ε1": -3.4, "ε2": 21}, "dip_in_reflectance": {"wavelength_nm": 430, "reflectance_percent": 52}, "interband_ε2": {"0.5 eV": 33, "0.75 eV": 25, "1 eV": 16, "1.25 eV": 16, "1.5 eV": 17, "2 eV": 20, "3 eV": 16, "5 eV": 4.1}, "plasmonic_quality_−ε1/ε2_at_633_nm": 0.16, "colour_CIELAB": {"L*": 80, "a*": -3, "b*": 3, "C*": 4}, "sunlight_absorbed_by_an_opaque_piece_percent": 36, "daylight_through_a_10_nm_film_percent": 25, "width_of_hyperbolic_range_eV": 0.0, "absorption_of_a_small_sphere_in_water_um2_per_um3": {"400 to 700 nm": 16, "700 to 1350 nm": 7.1}, "mean_interband_ε2_from_800_to_2500_nm": 20}, "structure": {"cell": {"a": 4.324, "c": 10.996}, "sites": [["Sr", "2g", 0, 0.5, 0.2495], ["Zn", "1a", 0, 0, 0], ["Zn", "1b", 0.5, 0.5, 0], ["Zn", "2g", 0, 0.5, 0.6355], ["Ga", "1c", 0.5, 0.5, 0.5], ["Al", "1d", 0, 0, 0.5], ["Al", "2g", 0, 0.5, 0.8707]], "relaxed_in": "r²SCAN", "starting_structure": "a calculated one from the Alexandria database"}, "ground_state": {"method": "r²SCAN", "program": "dft", "energy_above_hull_meV_per_atom": 52, "magnetic_order": "none"}, "notes_on_the_results": {"notes": ["The free electrons' plasma energy is 5.92 eV (6.1 across c and 5.6 along c). With the transitions between bands, the lowest plasmon lies at 12.21 eV, where the mean ε₁ rises through zero and ε₂, with the free electrons' part, is 0.38.", "Up to 8 eV, the mean ε₂ of the transitions between bands has a local peak of 20 at 1.9 eV. It is already over 1 at 0.3 eV, the lowest energy that is looked at, so no onset is given. A clear window, in which it stays under 1 just above the plasmon, is looked for only where the plasmon lies under 5 eV.", "At 633 nm, by axis, ε is −6.3 + 27i across c and 2.5 + 8.0i along c. Depending on the polarisation, it reflects 63% across c and 34% along c, a contrast of 29 points.", "Between 0.5 and 5 eV, a small sphere of it in water absorbs with its most prominent peak at 1.77 eV, where its cross-section for each volume is 14 μm² per μm³ and ε is −2.6 + 7.0i for the polarisation that absorbs most. By 5 eV that cross-section has risen further, to 116. The sphere's plasmon needs ε₁ near −3.5 and a small ε₂.", "From 1.87 eV to 3.00 eV, ε₁ is negative for one polarisation and positive for another. But to count as hyperbolic it has to be larger in size than ε₂ in both, and no such range is 0.05 eV wide. Within that stretch it comes nearest at 2.11 eV, where ε is −10 + 22i across c and 5.0 + 11i along c."]}, "run_times": {"this_property": ["r²SCAN single point with independent-particle optics (10 atoms, 294 k-points, 147-point k-mesh for the optics, 116 bands, k·p interpolation between the k-points): 64 s on 4 vCPUs (AMD EPYC)."]}}